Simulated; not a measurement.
{"step": "RhF6* → RhF5* + F*", "covered_by": "B*, 24 in the cell, or 23.8 a nm²", "face": "Rh(111)", "about": "Part of a network of reactions for the thermal atomic layer deposition of Rh on itself. The slab was cut from the crystal at rev-vdW-DF2's lattice (a = 3.811 Å), and is 6.6 Å thick, with its lowest 50% of atoms held. In rev-vdW-DF2's tests of this slab with Cl, CO and an adatom, a finer k-mesh than the energies' moved an energy of adsorption by up to 0.01 eV (0.6%), a wider cell (where the site was the same) by 0.04 eV (2.1%), and more held layers by 0.06 eV (3.0%), where the percentages are of those energies' mean size. The clean slab has no moment in rev-vdW-DF2, but r²SCAN+rVV10 has a magnetic state that is 3 meV an atom lower, which isn't used.", "method": "Plane-wave PAW DFT in our DFT code. rev-vdW-DF2 made the structures and vibrations, from starts that learned potentials proposed, and r²SCAN+rVV10, optB88-vdW and RPBE are single points on those structures. optB88-vdW is close kin to rev-vdW-DF2, so their agreement shows little. RPBE has no dispersion, so it binds large fragments too weakly, to the slab and to each other. A star marks what is adsorbed. Energies are electronic, with no zero-point energy unless they say so. PET-MAD ran with D3 dispersion. The slab is Rh64, with its lowest 32 atoms held, in a cell of 1.01 nm² by 27.5 Å, with a dipole correction. Its k-mesh is 2×2 shifted for structures and 3×3 shifted for energies, which are extrapolated from a Gaussian smearing of 0.2 eV. Each energy had a search for lower electronic states. rev-vdW-DF2's also tested for a magnet, and the other methods have spin only where it found one. In a bond or a structure the slab's atoms are marked (s) and the layer's (l), and z is from the slab's highest atom under the layer alone. Atoms count as bonded within 1.22 times the sum of their covalent radii plus 0.1 Å, and hollows of different stacking aren't told apart. Wavenumbers are with the slab held still, so by the reduced mass the stretch of a bond to one of its atoms is too low, by up to about half where that atom is much the lighter. The layer is held still too, so the stretch of a heavy atom's bond to one of its light atoms can be several times too low. The layer serves as the surface. Its atoms stay near their places in the lowest arrangement found in which all touch the slab, and none of the slab's moves by over about 1.8 Å. Each energy is taken against that layer alone. Whatever the equation names is added to the whole layer. Whether such a layer would form, or last at a process's temperature, isn't tested here. Each reactant and product is at its lowest found, in a cell of its own with the whole layer. But RhF6* was sought by landing the free molecule, so a lower form may lie behind a barrier. A path may pass through such a form, and the values still count from the given one.", "the_layer_alone_in_rev-vdW-DF2": {"copies_by_their_bonds": {"B to 3 Rh": 8, "B to 6 Rh": 6, "B to 4 Rh": 4, "B to 2 Rh": 3, "B to 5 Rh": 2, "B to 1 Rh": 1}, "contacts_of_bonding_length_between_copies": {"B–B": 23}, "copies_under_a_slab_atom": 8, "it_rebuilds_the_face": "It moves atoms of the slab by up to about 1.7 Å."}, "search": "The learned potential PET-MAD began 18 scans and 40 guesses with the bonds half made, and refined the lowest. DFT tried 1 of its lowest paths, and a lower one may exist. Moves between sites are taken to be faster than the step.", "known_errors": ["Against 15 barriers of small molecules on Ru, Rh, Ir and NiAl, derived from measurements (three are those of functionals that match molecular beams, one of them RPBE), the mean absolute error was 0.41 eV (46% of the mean size) in rev-vdW-DF2, 0.50 (55%) in r²SCAN+rVV10, 0.35 (39%) in optB88-vdW and 0.16 (18%) in RPBE. On average rev-vdW-DF2 put the 7 from the gas 0.56 eV (77%) too low, the 5 splittings on the surface 0.29 eV (31%) too low and the 3 recombinations 0.28 eV (22%) too high. In rev-vdW-DF2, 29 differences between them of over 0.2 eV (0.87 on average) were 58% off, and 86% had the right sign. So rev-vdW-DF2 missed our pass mark (0.2 eV and 25%, with differences under 50% off and 85% right in sign). RPBE met it. Trends between faces are barely tested. No measured case had a halogen, a precursor or a large ligand, or was on Mo or a silicide.", "In all 26 whole reactions that were checked against tabulated enthalpies (of metal halides, carbonyls and RuO₄), all four methods put the way from the gaseous precursor to the film too far uphill, by a mean 1.6 to 1.9 eV a molecule (47% to 57% of the mean size). Their spread doesn't show this error, and how it's shared among the steps is unknown.", "That check is of clean faces. Among spectators only two values were checked, water's binding among O on Ru and CO's barrier to burning among O on Rh (with 0.44 of a layer, against the measured 0.5), and the mean absolute error was 0.18 eV (20% of the mean size) in rev-vdW-DF2, 0.33 (37%) in r²SCAN+rVV10, 0.18 (21%) in optB88-vdW and 0.27 (30%) in RPBE. These are too few for a pass.", "A lower arrangement may exist. A fragment that is no step's reactant has seldom had such a start.", "Of 161 random states and tops on covered faces, a search twice as long from another seed found one lower by over 0.1 eV for 29 (18%), by 1.12 eV at most, and only a higher one for 25. It found one for 1 of the 2 that had none.", "In 14 random cases with no spin in the narrower cells, VASP's r²SCAN+rVV10 gave the saddles' heights over their two ends within 0.008 eV of this program's on average (1.0% of their mean size), and 0.04 eV at worst."], "outcome": "The top is a saddle that was converged on DFT's forces, with a negative curvature along its mode. DFT relaxations from its two sides gave the structures before and after it. Those could stop at 0.05 eV/Å, so either may be a shelf and no true minimum.", "top_above_the_reactants_eV": {"covered": {"rev-vdW-DF2": 0.09, "r²SCAN+rVV10": 0.16, "optB88-vdW": 0.1, "RPBE": -0.08, "range": "0.24 eV, 223% of their mean size (0.07 eV without RPBE)"}, "clean": {"rev-vdW-DF2": 0.32, "r²SCAN+rVV10": 0.07, "optB88-vdW": 0.3, "RPBE": 0.77}}, "top_above_the_free_molecule_eV": {"covered": {"rev-vdW-DF2": -7.23, "r²SCAN+rVV10": -7.65, "optB88-vdW": -7.4, "RPBE": -6.61, "range": "1.04 eV, 14% of their mean size (0.42 eV without RPBE)", "signs": "agree"}, "clean": {"rev-vdW-DF2": -3.76, "r²SCAN+rVV10": -4.65, "optB88-vdW": -4.01, "RPBE": -2.29}}, "rise_of_the_top_from_the_clean_face_eV": {"rev-vdW-DF2": -3.46, "r²SCAN+rVV10": -3.0, "optB88-vdW": -3.4, "RPBE": -4.32, "range": "1.32 eV, 37% of their mean size (0.46 eV without RPBE)", "signs": "agree"}, "rates": {"about": "By transition-state theory, at kT/h over the highest in free energy of the top and the two sides, with no tunnelling, diffusion or count of equivalent paths. Where two fragments meet, a constant is per site, and is to be multiplied by both coverages. The adsorbate's atoms vibrate harmonically on a rigid slab, with imaginary modes and those under 50 cm⁻¹ raised to that, which understates the entropy of what is loosely bound. They leave out the layer's own vibrations and the entropy of its arrangements. The products apart have no energy here, so no rise to them is counted.", "°C": [200, 300, 400], "forward": {"rev-vdW-DF2_zero_point_change_to_the_top_eV": -0.01, "rev-vdW-DF2_prefactor_over_the_top_at_300_°C_per_s": "4.1e+12", "log10_rate_constant_per_s": {"rev-vdW-DF2": [11.8, 11.9, 12.0], "r²SCAN+rVV10": [11.0, 11.3, 11.5], "optB88-vdW": [11.7, 11.8, 12.0], "RPBE": [13.0, 13.1, 13.1], "range": [2.0, 1.8, 1.6], "range_without_RPBE": [0.8, 0.6, 0.5]}}, "from_the_gas": {"about": "Of an ideal gas that is trapped at every collision, and then either leaves or takes this step, on 15 sites a nm².", "collisions_per_site_and_s_at_10_Pa": [5500.0, 5000.0, 4600.0], "log10_chance_per_collision": {"rev-vdW-DF2": [0.0, 0.0, 0.0], "r²SCAN+rVV10": [0.0, 0.0, 0.0], "optB88-vdW": [0.0, 0.0, 0.0], "RPBE": [0.0, 0.0, 0.0], "range": [0.0, 0.0, 0.0], "range_without_RPBE": [0.0, 0.0, 0.0]}}}, "in_rev-vdW-DF2": {"apart": {"RhF6*": "F to 1 B (×3)", "F*": "F to 1 B"}, "along_the_path": {"before": {"eV_against_the_top_on_the_structures_mesh": -0.1, "parting_Rh1–F3_Å": 2.33, "bonded": "F to 1 B (×3)"}, "top": {"eV_against_the_top_on_the_structures_mesh": 0.0, "parting_Rh1–F3_Å": 3.06, "bonded": "F to 1 B (×3)"}, "after": {"eV_against_the_top_on_the_structures_mesh": -0.61, "parting_Rh1–F3_Å": 4.64, "bonded": "F to 1 B (×3); F to 1 Rh"}}, "at_the_top": {"bonds_to_the_slab_Å": {"F3–B(l)": [1.32], "F5–B(l)": [1.4], "F6–B(l)": [1.38]}, "own_bonds_Å": {"Rh1–F2": 1.86, "Rh1–F4": 1.86, "Rh1–F5": 2.22, "Rh1–F6": 2.23, "Rh1–F7": 1.86}, "bader_charge_e": -2.34, "bader_charges_e": {"Rh1": 1.54, "F2": -0.49, "F3": -0.85, "F4": -0.48, "F5": -0.8, "F6": -0.79, "F7": -0.47}, "work_function_eV": {"the_layer_alone": 5.34, "with_it": 7.3}, "wavenumbers_cm-1": "20i 53 72 77 95 116 124 163 167 184 198 207 222 292 303 610 614 624 643 649 731", "structure_Å": "Rh1 0.00 0.00 4.05; F2 1.57 -0.58 4.86; F3 -0.42 -2.10 1.87; F4 -1.12 -1.16 4.98; F5 1.43 1.16 2.82; F6 -1.87 0.40 2.91; F7 -0.37 1.72 4.67; B(l) -0.86 -2.03 0.62; B(l) 1.23 1.40 1.45; B(l) -1.82 0.70 1.57"}}, "notes": ["RhF6* is taken as it lands from the gas, with no full bond from its Rh to the slab. A form with one may be much lower, and may be the one in which it lands on another face.", "The two faces' tops are bound in unlike ways, so their difference includes a change of path.", "Where a top lies below the reactants or the products, the barrier is only the rise to the higher of those."], "doubts": ["Some of these results are doubtful; see the notes after them."], "notes_on_the_results": {"doubts": ["RhF6* moves distant atoms of the slab or the layer by up to 1.38 Å, so its energy may include a change of the face itself.", "In rev-vdW-DF2 1 of 3 starts of RhF6* didn't stay as they were. The lowest of those became RhF5* + F*, 0.89 eV above the given state, which may be short-lived.", "RhF6* on the clean face has a moment, but r²SCAN+rVV10 would make the whole slab a magnet. So that method ran without spin, and its energy includes rev-vdW-DF2's change with spin, of -0.07 eV.", "F* moves distant atoms of the slab or the layer by up to 1.35 Å, so its energy may include a change of the face itself.", "The top moves distant atoms of the slab or the layer by up to 1.39 Å, so its energy may include a change of the face itself.", "The top is taken against the reactant's rearranged layer too."]}, "run_times": ["a search for a fragment's layers with the learned potential PET-MAD (88 atoms): 3,239 s on 16 vCPUs (AMD EPYC).", "anneals by molecular dynamics, and relaxations with a learned potential, and not DFT (88 atoms): 125 s on one shared H100.", "relaxations with a learned potential, and not DFT (88 atoms): 2 s on one shared H100.", "rev-vdW-DF2 relaxation of a slab in our DFT code, 5 runs (88 atoms): 79 to 195 s each on 16 vCPUs (AMD EPYC).", "rev-vdW-DF2 single point on a slab in our DFT code, with a search for lower electronic states, 6 runs (88 to 95 atoms): 38 to 1,698 s each on 16 vCPUs (AMD EPYC, Intel Xeon).", "a search for a fragment's poses with the learned potential PET-MAD (95 atoms): 1,701 s on 16 vCPUs (AMD EPYC).", "a search for a step's saddles with the learned potential PET-MAD (95 atoms): 1,999 s on 16 vCPUs (Intel Xeon).", "rev-vdW-DF2 search for a saddle and its ends in our DFT code, with the learned potential PET-MAD choosing the steps (95 atoms): 2,259 s on 16 vCPUs (Intel Xeon).", "r²SCAN+rVV10 single point on a slab in our DFT code, with a search for lower electronic states, 3 runs (88 to 95 atoms): 140 to 239 s each on 16 vCPUs (AMD EPYC).", "optB88-vdW single point on a slab in our DFT code, with a search for lower electronic states, 3 runs (88 to 95 atoms): 47 to 274 s each on 16 vCPUs (AMD EPYC, Intel Xeon).", "RPBE single point on a slab in our DFT code, with a search for lower electronic states, 3 runs (88 to 95 atoms): 104 to 245 s each on 16 vCPUs (Intel Xeon).", "rev-vdW-DF2 force constants of an adsorbate by finite differences in our DFT code, 2 runs (95 atoms): 311 to 336 s each on 16 vCPUs (AMD EPYC)."]}